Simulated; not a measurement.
{"formula": "Sr3RhIn3Sn2", "space_group": "P-62m", "property": "band gap", "method": {"name": "HSE06, without phonons or spin–orbit coupling", "program": "dft", "known_error": "In our tests HSE06 closed several narrow gaps, of up to 0.3 eV, and an optical one of 0.75 eV. A zero can also be false where the real crystal has a lower symmetry."}, "values": {"band_gap_eV": 0.0, "band_gap_with_spin_orbit_eV": null}, "structure": {"cell": {"a": 7.746, "c": 4.785}, "sites": [["Sr", "3f", 0.4001, 0, 0], ["Rh", "1a", 0, 0, 0], ["In", "3g", 0.7733, 0, 0.5], ["Sn", "2d", "1/3", "2/3", 0.5]], "relaxed_in": "r²SCAN", "starting_structure": "a calculated one from the Alexandria database"}, "ground_state": {"method": "r²SCAN", "program": "dft", "energy_above_hull_meV_per_atom": 69, "band_gap_eV": 0.0, "band_gap_with_spin_orbit_eV": 0.0, "magnetic_order": "none"}, "notes_on_the_results": {"notes": ["HSE06 with spin–orbit coupling wasn't run, since so plain a metal would have no gap with it either."]}, "run_times": {"this_property": ["HSE06 single point with band energies (9 atoms, 96 k-points, bands at 6 k-points): 60 s on 16 vCPUs (AMD EPYC)."]}}